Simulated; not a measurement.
{"formula": "Ba2NF", "space_group": "P-3m1", "property": "Bader charges", "method": {"name": "r²SCAN, with Bader's analysis of the density", "program": "our DFT code", "known_error": "In our tests on over 100 crystals, our DFT code's and VASP's mean charges of an element differed by 0.01 e in the median, and by about 0.3 e at most, in perchlorates, where our DFT code's match a calculation with all the electrons."}, "notes": ["A Bader charge is not an oxidation state: in a salt it's usually smaller, and in an alloy it also counts how the atoms share the space.", "Our own script averages the atoms' charges, and gives any maximum of the density on a bond between two like atoms of a non-metal or metalloid to those atoms.", "The remaining notes are on the crystal's structure and ground state.", "The gap in r²SCAN is typically 20 to 30% too narrow, by our tests."], "structure": {"cell": {"a": 3.87, "c": 6.851}, "sites": [["Ba", "2d", "1/3", "2/3", 0.2251], ["N", "1a", 0, 0, 0], ["F", "1b", 0, 0, 0.5]], "relaxed_in": "r²SCAN", "starting_structure": "a calculated one from the Alexandria database"}, "values": {"mean_charges_e": {"Ba": 1.35, "N": -1.8, "F": -0.9}, "mean_basin_volumes_Å3": {"Ba": 26.9, "N": 18.5, "F": 16.6}}, "ground_state": {"method": "r²SCAN", "program": "our DFT code", "energy_above_hull_meV_per_atom": 0, "magnetic_order": "none"}, "run_times": {"this_property": ["Our DFT code, r²SCAN single point with Bader charges (4 atoms, 450 k-points): 7 s on 4 vCPUs (AMD EPYC)."]}}